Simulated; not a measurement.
{"formula": "Sc2HfZnN", "space_group": "P4/mmm", "property": "electric field gradients and quadrupole couplings", "method": {"name": "r²SCAN", "program": "dft", "known_error": "In our tests on 74 crystals, 83 quadrupole couplings of various elements lay typically 10% from the measured ones, and within 25% four times in five, though small ones can be far off."}, "notes": ["The gradients are for atoms at rest. Vzz is the tensor's principal value of largest size. A coupling is the size of eQVzz/h, for the isotope's tabulated quadrupole moment Q (Stone, IAEA, INDC(NDS)-0833, 2021).", "Spin–orbit coupling is left out, which can move the gradients at and beside Hf. In our tests it moved some heavy elements' by next to nothing, and Bi's in Bi₂Se₃ by over half."], "caution": "Some of these results are doubtful; see the notes after them.", "structure": {"cell": {"a": 4.359, "c": 4.387}, "sites": [["Sc", "2e", 0, 0.5, 0.5], ["Hf", "1a", 0, 0, 0], ["Zn", "1c", 0.5, 0.5, 0], ["N", "1b", 0, 0, 0.5]], "relaxed_in": "r²SCAN", "starting_structure": "a calculated one from the Alexandria database"}, "values": {"sites": {"Sc": {"Vzz_1e21_V_per_m2": -7.13, "asymmetry": 0.27, "Vzz_axis": "at right angles to c (towards a neighbouring N)", "isotope": "45Sc", "quadrupole_coupling_size_MHz": 37.9, "highest_NQR_line_MHz": 8.07}, "Hf": {"Vzz_1e21_V_per_m2": -43.7, "asymmetry": 0.0, "isotope": "177Hf", "quadrupole_coupling_size_MHz": 3562, "highest_NQR_line_MHz": 763}, "Zn": {"Vzz_1e21_V_per_m2": 0.18, "asymmetry": 0.0, "isotope": "67Zn", "quadrupole_coupling_size_MHz": 0.522, "highest_NQR_line_MHz": 0.156}, "N": {"Vzz_1e21_V_per_m2": -0.22, "asymmetry": 0.0, "isotope": "14N", "quadrupole_coupling_size_MHz": 0.106, "highest_NQR_line_MHz": 0.08}}}, "ground_state": {"method": "r²SCAN", "program": "dft", "energy_above_hull_meV_per_atom": 49, "magnetic_order": "none"}, "notes_on_the_results": {"notes": ["At Hf, Zn and N, a coarser mesh of k-points may change the gradient by up to a quarter, or by 0.04 × 10²¹ V/m² where it is small."]}, "run_times": {"this_property": ["r²SCAN single point with electric field gradients, 2 runs (5 atoms): 18 s (2,178 k-points) and 32 s (4,394 k-points) on 4 vCPUs (AMD EPYC)."]}}